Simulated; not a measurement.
{"formula": "YZnGe", "space_group": "P-6m2", "property": "orbital make-up of the electronic states", "method": {"name": "r²SCAN, with Löwdin's projections of the states", "program": "our DFT code", "known_error": "In our tests on 61 crystals, our DFT code and VASP agreed within 0.05 eV on a centre and 1 point on a share nine times in ten, but another choice of orbitals often changes a share by 10 to 60% of itself, and typically moves a centre by 0.1 eV, or by 0.3 for an early metal's d and 0.7 for a metal's p."}, "notes": ["Our DFT code projects the states on free atoms' orbitals, made orthogonal by Löwdin's method, and our own script averages over energy, so counts and shares are approximate.", "A shell's centre is the mean energy of the middle 80% of its filled states, over all its element's atoms, and its marks are the means around their 10% and 90% points. Its count includes its share of the bonds, so a formally empty shell has one too.", "In our tests against measurement (in arXiv:1505.05245 and arXiv:2007.11150), r²SCAN put the d states of Zn and Cd 1.6 to 3.2 eV too high.", "Energies are from the Fermi level, and states are counted down to −17 eV. A shell may have gaps between its marks, so its centre is a mean and needn't be a level. Weight in a distant band can pull a mark far out, and the centre too.", "Densities of states are of both spins, and are converged to about 5%, except beside narrow peaks and in dips. Those at the Fermi level are averaged over about 0.1 eV, so beside a steep edge they take in its tail.", "The rest of the states lies in shells that aren't named, such as most elements' outer s, or in no orbital, as between the atoms. Most metals' empty p shells aren't projected on, so their neighbours' counts and shares take in part of that weight.", "The d shell of Y is wide enough to take in part of the neighbours' states, so its weight in the filled states and at the Fermi level can be too high."], "caution": "The crystal's structure or ground state is in some doubt; see the notes after the results.", "structure": {"cell": {"a": 4.143, "c": 4.085}, "sites": [["Y", "1a", 0, 0, 0], ["Zn", "1d", "1/3", "2/3", 0.5], ["Ge", "1f", "2/3", "1/3", 0.5]], "relaxed_in": "r²SCAN", "starting_structure": "a calculated one from the Alexandria database"}, "values": {"filled_shells": {"Y 4d": {"electrons_per_atom": 2.3, "centre_eV": -2.23, "lower_mark_eV": -7.6, "upper_mark_eV": -0.3}, "Zn 3d": {"electrons_per_atom": 9.9, "centre_eV": -7.79, "lower_mark_eV": -8.1, "upper_mark_eV": -7.4}, "Ge 4s": {"electrons_per_atom": 1.4, "centre_eV": -9.21, "lower_mark_eV": -10.5, "upper_mark_eV": -4.8}, "Ge 4p": {"electrons_per_atom": 3.6, "centre_eV": -2.89, "lower_mark_eV": -6.1, "upper_mark_eV": -1.1}}, "states_at_the_fermi_level_per_eV_per_atom": 0.38, "mean_states_per_eV_per_atom_in_ranges_from_the_fermi_level": {"−1.5 to 0 eV": 0.45, "−0.3 to 0 eV": 0.37, "0 to 0.3 eV": 0.38, "0 to 1.5 eV": 0.23}, "shares_at_the_fermi_level_percent": {"Y 4d": 75, "Ge 4p": 10, "Zn 3d": 1, "the rest": 14}, "states_at_the_fermi_level_per_eV_per_atom_of_its_element": {"Y 4d": 0.85, "Zn 3d": 0.015, "Ge 4s": 0.005, "Ge 4p": 0.11}}, "ground_state": {"method": "r²SCAN", "program": "our DFT code", "energy_above_hull_meV_per_atom": 25, "magnetic_order": "none"}, "notes_on_the_results": {"notes": ["Within 1.5 eV of the Fermi level the density of states, per eV and atom and averaged over about 0.1 eV, is highest (0.71) at −1.05 eV. Within 1.5 eV of the Fermi level it is lowest (0.063) at +1.35 eV.", "The remaining notes are on the crystal's structure and ground state.", "The crystal lies 25 meV per atom above another structure of this formula, one from the Materials Project in space group P6_3/mmc."]}, "run_times": {"this_property": ["Our DFT code, r²SCAN single point with density of states (3 atoms, 900 k-points, 5,184-point k-mesh for the density of states): 19 s on 4 vCPUs (AMD EPYC)."]}}